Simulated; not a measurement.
{"formula": "CrPt2Al4", "space_group": "R-3m", "property": "magnetic moments under pressure", "method": {"name": "r²SCAN, from cells of slightly less and more volume with the shape and atoms relaxed, at 0 K", "program": "dft", "known_error": "In our tests of r²SCAN on three strongly magnetic metals, the net moment's fall with pressure was within 12% of the measured one in two of them, but three times too small in YFe₂, and in 29 crystals whose d ln m/d ln V was 1 or more, another meta-GGA found no magnetic order in half, and typically differed by a factor of two in the rest."}, "notes": ["The values leave out spin–orbit coupling.", "The remaining notes are on the crystal's structure and ground state.", "r²SCAN can give a metal moments that are too large, or that the real one lacks, and can choose the wrong order."], "structure": {"cell": {"a": 4.253, "c": 20.526}, "sites": [["Cr", "3a", 0, 0, 0], ["Pt", "6c", 0, 0, 0.2536], ["Al", "6c", 0, 0, 0.1304], ["Al", "6c", 0, 0, 0.3844]], "relaxed_in": "r²SCAN", "starting_structure": "a guess, made by putting other elements into another crystal's structure, and relaxing or resizing it with learned potentials"}, "values": {"log_moment_slope_with_log_volume": 0.82, "hydrostatic_bulk_modulus_GPa": 157}, "ground_state": {"method": "r²SCAN", "program": "dft", "energy_above_hull_meV_per_atom": 0, "magnetic_order": "antiferromagnetic"}, "notes_on_the_results": {"notes": ["With 2% less and more volume (steps of 0.02 in ln V), and the shape and atoms relaxed, in the same magnetic order, the pressure changes by +3.28 and −3.00 GPa, which is a bulk modulus of 157 GPa. Each 1% of volume changes a by 0.32% and c by 0.36%.", "The integral of the spin density's size, which is 0.60 μB per atom, changes by −1.64% when squeezed and by +1.63% when stretched, so d ln m/d ln V is 0.82."]}, "run_times": {"this_property": ["r²SCAN relaxation in a fixed cell, 5 runs (14 atoms, 432 k-points, spin-polarised): from 10 s (1 step) to 14 s (4 steps) on 16 vCPUs (AMD EPYC), summing to 55 s."]}}